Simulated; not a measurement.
{"formula": "Cu2BeSnS4", "space_group": "I-42m", "property": "elastic stiffness", "method": {"name": "r²SCAN, from the stresses under strains of about 1% with the atoms relaxed, at 0 K", "program": "dft", "known_error": "In our tests of r²SCAN on semiconductors and insulators without moments, the bulk modulus was typically 6% from the measured one (167 crystals), and the shear modulus 4%, mostly too high (57)."}, "notes": ["The constants are the independent ones, in Voigt's notation, with x along a and y in the plane of a and b.", "The first three moduli are a polycrystal's, as Hill's means of Reuss's and Voigt's bounds, and they give the sound speeds and the Debye temperature. The hydrostatic bulk modulus is a single crystal's, in the limit of zero pressure. The minimum conductivity is Cahill's estimate of what vibrations alone would carry in the same solid fully disordered, at high temperature, and isn't the crystal's.", "An elastically stable crystal can still have unstable vibrations.", "The values leave out spin–orbit coupling.", "The remaining notes are on the crystal's structure and ground state.", "r²SCAN puts Cu's and Ag's filled d levels too high, so such a compound's gap is typically 0.6 to 1.1 eV too narrow, and can close."], "structure": {"cell": {"a": 5.23, "c": 10.712}, "sites": [["Cu", "4d", 0, 0.5, 0.25], ["Be", "2a", 0, 0, 0], ["Sn", "2b", 0, 0, 0.5], ["S", "8i", 0.2243, 0.2243, 0.1255]], "relaxed_in": "r²SCAN", "starting_structure": "a calculated one, made by putting other elements into a structure from the Materials Project or the Crystallography Open Database and relaxing it with the learned potential PET-OMat"}, "values": {"bulk_modulus_GPa": 82.5, "shear_modulus_GPa": 37.3, "young_modulus_GPa": 97.3, "poisson_ratio": 0.3, "elastically_stable": true, "elastic_constants_GPa": {"C11": 114, "C12": 69.8, "C13": 65.1, "C33": 114, "C44": 49.5, "C66": 53.1}, "density_g_per_cm3": 4.34, "hydrostatic_bulk_modulus_GPa": 82.5, "bulk_modulus_bounds_GPa": [82.5, 82.5], "shear_modulus_bounds_GPa": [34.7, 39.9], "universal_anisotropy_index": 0.75, "bulk_over_shear_modulus": 2.21, "young_moduli_along_x_y_z_GPa": [63.2, 63.2, 67.9], "linear_compressibilities_along_x_y_z_per_TPa": [3.91, 3.91, 4.3], "longitudinal_sound_speed_km_per_s": 5.52, "transverse_sound_speed_km_per_s": 2.93, "mean_sound_speed_km_per_s": 3.28, "debye_temperature_K": 370, "minimum_lattice_thermal_conductivity_W_per_m_K": 0.91}, "ground_state": {"method": "r²SCAN", "program": "dft", "energy_above_hull_meV_per_atom": 26, "magnetic_order": "none"}, "run_times": {"this_property": ["r²SCAN relaxation in a fixed cell for the elastic constants, 4 runs (8 atoms, 13×13×13 k-mesh, 6 steps): 62 s to 2.8 min each on 16 vCPUs (AMD EPYC), summing to 7.0 min."]}}